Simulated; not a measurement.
{"formula": "Sr2Bi2O2Se3", "space_group": "C2/m", "property": "point defect", "of": {"defect": "Pb on Bi's site"}, "method": {"name": "HSE06 supercell at one k-point, with the atoms held where r²SCAN left them after a search in PBEsol, and corrected for its size", "program": "VASP 6.6.1, with our DFT code for the band gap and the permittivities, and pydefect 0.10.1 for the correction", "known_error": "Only two deep acceptors' levels were checked, which were 0.06 and 0.13 eV deeper than measured."}, "notes": ["Charges from +1 to −1 were calculated, in a supercell of 54 atoms whose images lie 10.2 Å apart. There, at one mean-value k-point, away from Γ, VASP relaxed nine defect structures with PBEsol, and then, with r²SCAN, the best at each charge that the defect held. A relaxation stops, often at its first step in the second functional, once it is predicted to gain under 4 meV more in the first or 8 meV in the second, and that gain is counted. One that runs out of steps may have up to 50 meV left. The size correction (after Kumagai and Oba) uses a static permittivity of 12 to 83 by axis.", "Spin–orbit coupling is left out, and could move a level in the 6p shell of Pb by half an eV or more, though hardly one in its 6s shell.", "Only the nearest neighbours are listed, so longer bonds may be left out.", "A shallow level's depth isn't the hybrid's own, since the model takes its mass and permittivity from the study in r²SCAN.", "The remaining notes are on the crystal's structure and ground state.", "Without spin–orbit coupling, the gap in r²SCAN of a compound of Pb, Bi or Po can be far wider than the real one, as it is in PbTe and Bi₂Te₃.", "With spin–orbit coupling a gap in r²SCAN is usually too narrow, so it needn't be nearer the real one than the gap without."], "structure": {"cell": {"a": 13.566, "b": 4.101, "c": 9.581, "beta": 123.17}, "sites": [["Sr", "4i", 0.1069, 0, 0.3977], ["Bi", "4i", 0.3086, 0, 0.8624], ["O", "4i", 0.3126, 0, 0.6479], ["Se", "2a", 0, 0, 0], ["Se", "4i", 0.3714, 0, 0.2858]], "relaxed_in": "r²SCAN", "starting_structure": "a measured one from the Crystallography Open Database"}, "values": {"host_band_gap_eV": 1.69, "stable_charges": [0, -1], "transition_levels": [{"charges": "0/-1", "above_valence_band_eV": 0.0, "below_conduction_band_eV": 1.69, "kind": "shallow acceptor"}]}, "ground_state": {"method": "r²SCAN", "program": "our DFT code", "energy_above_hull_meV_per_atom": 0, "magnetic_order": "none"}, "notes_on_the_results": {"notes": ["VASP then ran HSE06 on three of the defect's structures and on the perfect cell, with the atoms held. Those are the states that were stable in r²SCAN or might become so, and the hybrid hasn't tested any other charge. The valence-band top is the perfect cell's highest level, moved by r²SCAN's step from its k-point to the true top, and the gap of 1.7 eV is HSE06's by our DFT code. These values leave out spin–orbit coupling, which narrows the ground state's gap by 0.45 eV.", "As the Fermi level rises through the gap, the defect's charge goes from 0 to −1. (0/−1) is shallow: no deeper state of its hole was found, and a hydrogen-like model with a calculated band mass of 0.46 free-electron masses binds it by under 0.01 eV. No positive state was found to be stable in the gap (though the crossing (+1/−1) lies only 0.08 eV inside the valence band).", "Counting from the valence-band top, the study from r²SCAN's energies, in the same gap, has (0/−1) shallow, under 0.01 eV from the valence-band top by a hydrogen-like model.", "At a charge of −1, it has 1 O at 2.20 Å and 4 Se at 3.02 to 3.08 Å, where Bi had 1 O at 2.08 Å and 4 Se at 2.90 to 2.99 Å.", "The remaining notes are on the crystal's structure and ground state.", "The crystal's relaxation began in space group P2_1/c with 18 atoms in the primitive cell, and ended within 0.03 Å of the higher symmetry of space group C2/m."]}, "run_times": {"this_property": ["Our DFT code, r²SCAN single point (9 atoms, 48 k-points): 8 s on 4 vCPUs (AMD EPYC).", "Our DFT code, HSE06 single point with band energies (9 atoms, 81 k-points, bands at 5 k-points): 2.6 min on 16 vCPUs (AMD EPYC).", "Our DFT code, r²SCAN single point with band energies (9 atoms, 108 k-points, bands at 4 k-points): 24 s on 4 vCPUs (AMD EPYC).", "Our DFT code, r²SCAN DFPT Γ-point phonons, permittivity and Born charges with their ground state (9 atoms, 81 k-points, 375-point k-mesh for the density and further k-points of its own for the field's response): 1.9 min on 16 vCPUs (AMD EPYC).", "pydefect, finite-size charge corrections, 10 runs: 2 to 3 s each on 4 vCPUs (AMD EPYC), summing to 24 s.", "Its runs, timed or not, include those on the perfect crystal, and the semilocal search for the defect's structures."]}}